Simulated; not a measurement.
{"material": "amorphous SiO₂/largely crystalline HfO₂ with an oxide layer of 50% Ca and 50% Ce, at 10.9×10¹⁴ cations/cm²", "family": "thinner and thicker dipole layers between amorphous silica and largely crystalline hafnia", "design": {"dopant": "Ca", "codopant": "Ce", "share": 50, "cations": 12}, "added_cations_1e14_per_cm2": {"Ca": 5.44, "Ce": 5.44}, "method": "Learned potentials made this structure. NEP89 quenched the two films, and PET-MAD relaxed them, and then, with every mass set to 25 u, melted the middle of the stack at 5000 K, held it at 3200 K for 4.5 ps, cooled it to 1400 K in 9 ps and then to 100 K, and relaxed it. r²SCAN at 500 eV (PAW, Γ point, dipole correction) then relaxed it for up to 12 steps, towards 0.12 eV/Å. Atoms tagged 0 stayed where the potentials put them, and those tagged 2 moved as one body. The undoped stacks' and crystalline oxides' values were calculated beforehand in the DFT code, with the same PAW files. A threshold shift is the vacuum step of a blank, which is the same stack with a layer of HfO₂, less this stack's. The blank's layer has as many cations as this one. What HSE06 adds to the blank is taken from a blank with eight. No cell was tested for whether bonds still join the silica to the hafnia.", "check_against_measurements": "At this dose the method failed its check. With La, Al and Y, mean shifts from the blank were 0.37 V off, where predicting no shift gives 0.29, though the three came out in the measured order. From the stack with no layer, which wasn't the check's zero, they were 0.20 V off. The measured values were interpolated or scaled from other doses, and the other elements and quantities are unchecked at this one. No measured shift was compared for Ca. No measured shift was compared for Ce.", "limits": "There is no silicon channel, gate metal or fixed charge, and the layer was put at the interface by hand. The potentials have no explicit long-range electrostatics. PET-MAD's energies favour large dipoles more than r²SCAN's do, so it probably exaggerates differences between layers. The slab's free faces can set its gap. The melt's height is fixed by an assumed volume for each oxide, which the added thickness mostly repeats.", "note": "This is one small glass. Its step scatters from glass to glass by 0.6 to 1.2 V, depending on the layer, so only the mean of many is a prediction. A state's shares are as the DFT code divides it among the atoms, and another division would give other shares.", "zero_of_the_shifts": "The blank only adds HfO₂ to HfO₂, which should shift nothing, yet its vacuum step lies 0.41 ± 0.05 V from that of the stack with no layer, for an unknown cause. So the zero of these shifts is unsure by about that much, and those from the blank were mostly more negative than the measured ones.", "threshold_shift_of_all_cells_V": {"mean": -0.842, "standard_error": 0.06, "cells": 122, "mean_from_the_stack_with_no_layer": -0.416}, "r2SCAN": {"vacuum_step_hafnia_less_silica_eV": -1.238, "slab_gap_eV": 1.07, "highest_filled_state_shares": {"O": 0.94, "Si": 0.03, "Hf": 0.0, "Ce": 0.01, "Ca": 0.01}, "lowest_empty_state_shares": {"O": 0.03, "Si": 0.0, "Hf": 0.0, "Ce": 0.97, "Ca": 0.0}, "threshold_shift_V": -0.51, "largest_force_left_eV_per_angstrom": 0.08, "dopants": {"Ca": {"effective_coordination_number": 4.52, "oxygen_bond_angstrom": 2.343, "share_of_its_oxygens_on_Si": 0.83, "share_of_its_oxygens_on_Hf": 0.29}, "Ce": {"effective_coordination_number": 4.91, "oxygen_bond_angstrom": 2.256, "share_of_its_oxygens_on_Si": 0.46, "share_of_its_oxygens_on_Hf": 0.64}}, "Si_O_Si_bridges": 36, "oxygens_on_one_Si": 26, "O_O_bonds": 0}, "structure_from_the_learned_potentials": {"cell_angstrom": [10.5, 10.5, 31.0], "elements": "O Si O O O Si Si Si Si O O Si O O O O Si O O O O O O Si O Si O O O O O Si O O O O Si O O Si O O Si O Si Si O O O Si Si Si Si O Si Si O Si O O O Si Si O O O O O O O O O O Hf O O O Hf Hf Hf O O O Hf O O O O Hf Hf Hf Hf O Hf Hf O O O O O Hf Hf O O O Hf Hf Hf O O O O O O O Hf O O O O O O O Hf O O Hf Hf Hf O O Hf O O O O Hf O O O O O O Hf O O O O Ce Ce Ca O Ca O Ce O Ca O O Ca O Ce O Ca O Ce O O O O Ce O Ca O", "tags": "100111011111110000011000110101110111101010111000010100011101000001110001222211122121211111112122112221212221222211121112211212122111221122112212111111111111111111111111111111", "positions_angstrom": [[7.986, 0.344, 12.631], [4.524, 10.298, 6.088], [1.972, 4.996, 6.634], [3.229, 0.137, 9.852], [1.582, 7.164, 13.152], [4.452, 9.206, 15.103], [3.104, 3.962, 7.204], [10.41, 5.412, 16.969], [5.279, 7.47, 10.932], [0.914, 8.303, 10.661], [8.61, 6.356, 13.388], [6.674, 10.07, 18.48], [1.351, 9.527, 17.353], [3.729, 5.765, 13.826], [4.598, 0.019, 7.726], [3.506, 0.895, 5.424], [0.924, 6.164, 7.099], [7.426, 4.479, 6.481], [9.435, 8.549, 8.798], [10.375, 2.872, 19.547], [5.126, 6.052, 10.204], [1.912, 10.171, 7.029], [0.801, 6.593, 8.668], [9.848, 1.529, 6.432], [7.916, 9.81, 17.385], [7.351, 6.096, 12.498], [3.828, 8.836, 5.863], [3.186, 4.672, 19.496], [4.62, 3.964, 6.537], [0.444, 4.658, 15.498], [7.703, 4.993, 11.241], [10.406, 7.625, 9.676], [3.237, 8.404, 8.382], [2.326, 0.654, 12.286], [5.474, 5.701, 15.84], [3.495, 0.003, 15.523], [2.708, 1.289, 10.857], [7.57, 10.186, 7.681], [7.004, 2.188, 10.849], [2.565, 8.672, 6.908], [8.972, 4.73, 17.356], [9.697, 3.078, 6.838], [0.412, 2.951, 11.33], [3.796, 7.434, 11.692], [3.166, 7.172, 13.194], [2.15, 1.126, 6.307], [9.974, 0.565, 7.745], [9.91, 5.659, 6.715], [6.497, 2.114, 7.068], [5.094, 5.018, 14.43], [7.138, 0.727, 6.497], [8.238, 1.18, 11.311], [8.919, 4.444, 7.186], [8.658, 4.427, 8.805], [4.135, 9.626, 9.01], [8.998, 5.074, 10.23], [5.202, 8.809, 9.954], [1.423, 3.491, 16.219], [6.092, 4.233, 8.683], [4.231, 8.206, 16.388], [2.488, 2.455, 7.203], [8.942, 10.105, 8.563], [6.124, 3.7, 7.14], [1.508, 7.546, 6.425], [8.492, 1.073, 5.652], [10.371, 4.388, 10.715], [8.661, 0.226, 10.025], [9.31, 6.64, 10.343], [3.309, 4.565, 8.669], [6.03, 0.002, 5.552], [0.724, 1.404, 5.575], [4.831, 3.421, 14.554], [3.607, 2.732, 23.758], [5.357, 3.848, 24.039], [0.11, 5.258, 23.557], [5.35, 5.219, 25.508], [1.636, 6.376, 21.448], [5.678, 2.773, 20.153], [7.218, 0.072, 21.441], [7.11, 1.265, 25.148], [7.108, 0.008, 23.567], [5.642, 9.101, 21.87], [1.856, 10.469, 25.52], [3.411, 0.503, 21.432], [7.104, 7.982, 23.75], [5.108, 4.034, 21.671], [1.871, 9.305, 21.888], [3.666, 8.541, 13.874], [1.396, 0.532, 15.981], [2.355, 7.897, 20.413], [10.402, 2.73, 21.498], [3.524, 9.526, 17.834], [3.595, 5.259, 23.557], [9.881, 8.664, 18.084], [8.861, 3.847, 24.042], [8.854, 5.222, 25.509], [4.151, 6.932, 20.934], [1.776, 3.746, 21.907], [8.862, 10.469, 25.519], [5.358, 10.47, 25.522], [5.355, 9.1, 24.049], [3.332, 5.087, 21.45], [3.604, 0.008, 23.565], [5.87, 6.127, 18.718], [0.11, 2.732, 23.76], [3.601, 6.51, 25.143], [1.858, 3.849, 24.046], [10.456, 10.107, 21.027], [0.109, 0.01, 23.561], [0.103, 7.984, 23.752], [5.361, 2.412, 25.568], [1.85, 7.662, 25.572], [9.063, 1.168, 21.505], [7.553, 6.563, 20.795], [0.512, 2.23, 16.99], [3.608, 1.263, 25.148], [5.374, 0.276, 17.548], [9.098, 4.098, 21.985], [2.891, 1.139, 17.705], [1.86, 2.412, 25.576], [5.355, 7.66, 25.57], [6.919, 1.048, 19.378], [2.917, 7.559, 18.512], [7.102, 6.512, 25.138], [1.406, 1.176, 21.105], [7.1, 5.258, 23.553], [5.989, 7.718, 20.359], [8.855, 9.1, 24.045], [0.109, 1.261, 25.149], [0.06, 6.999, 16.953], [6.161, 5.192, 13.194], [7.925, 5.557, 18.992], [7.111, 2.733, 23.755], [8.851, 7.662, 25.569], [8.926, 9.089, 21.952], [9.796, 5.628, 19.818], [1.853, 9.1, 24.046], [3.603, 7.983, 23.758], [0.291, 8.262, 19.929], [5.516, 1.204, 21.542], [1.854, 5.22, 25.519], [8.858, 2.413, 25.575], [0.036, 10.333, 14.806], [0.103, 6.514, 25.142], [3.407, 9.744, 19.902], [6.588, 7.435, 11.889], [9.572, 2.109, 11.601], [7.428, 3.619, 19.472], [3.974, 5.679, 17.749], [8.718, 2.19, 18.063], [3.067, 2.629, 13.291], [7.355, 9.288, 19.902], [0.154, 5.465, 13.355], [5.544, 8.742, 18.585], [5.589, 3.757, 10.555], [3.016, 3.778, 16.735], [2.823, 6.325, 9.812], [1.934, 2.365, 15.103], [1.177, 3.53, 12.61], [6.594, 7.691, 16.6], [1.385, 2.109, 10.313], [4.76, 2.104, 16.527], [8.303, 7.364, 18.121], [8.019, 0.138, 14.786], [6.024, 9.426, 14.952], [2.021, 2.714, 18.986], [1.098, 4.593, 17.741], [3.67, 2.084, 20.219], [9.9, 10.497, 19.127], [3.884, 2.425, 11.108], [9.76, 6.417, 21.584], [7.546, 1.983, 16.489], [0.889, 9.431, 12.682], [5.092, 3.217, 18.212]]}, "structure_after_r2SCAN": {"cell_angstrom": [10.5, 10.5, 31.0], "elements": "O Si O O O Si Si Si Si O O Si O O O O Si O O O O O O Si O Si O O O O O Si O O O O Si O O Si O O Si O Si Si O O O Si Si Si Si O Si Si O Si O O O Si Si O O O O O O O O O O Hf O O O Hf Hf Hf O O O Hf O O O O Hf Hf Hf Hf O Hf Hf O O O O O Hf Hf O O O Hf Hf Hf O O O O O O O Hf O O O O O O O Hf O O Hf Hf Hf O O Hf O O O O Hf O O O O O O Hf O O O O Ce Ce Ca O Ca O Ce O Ca O O Ca O Ce O Ca O Ce O O O O Ce O Ca O", "tags": "100111011111110000011000110101110111101010111000010100011101000001110001222211122121211111112122112221212221222211121112211212122111221122112212111111111111111111111111111111", "positions_angstrom": [[8.18, 0.342, 12.692], [4.524, 10.298, 6.088], [1.972, 4.996, 6.634], [3.259, 0.143, 9.878], [1.709, 7.372, 13.348], [4.589, 9.373, 15.208], [3.104, 3.962, 7.204], [10.504, 5.527, 17.093], [5.297, 7.473, 10.958], [0.886, 8.221, 10.718], [8.784, 6.447, 13.277], [6.779, 10.161, 18.676], [1.457, 9.657, 17.482], [3.826, 5.858, 13.858], [4.598, 0.019, 7.726], [3.506, 0.895, 5.424], [0.924, 6.164, 7.099], [7.426, 4.479, 6.481], [9.435, 8.549, 8.798], [10.538, 2.955, 19.722], [5.112, 6.008, 10.321], [1.912, 10.171, 7.029], [0.801, 6.593, 8.668], [9.848, 1.529, 6.432], [8.042, 9.947, 17.592], [7.442, 6.138, 12.523], [3.828, 8.836, 5.863], [3.263, 4.714, 19.666], [4.62, 3.964, 6.537], [0.514, 4.776, 15.617], [7.712, 4.984, 11.287], [10.386, 7.605, 9.677], [3.237, 8.404, 8.382], [2.293, 0.662, 12.3], [5.454, 5.765, 15.978], [3.584, 0.165, 15.506], [2.756, 1.302, 10.893], [7.57, 10.186, 7.681], [7.12, 2.198, 10.943], [2.565, 8.672, 6.908], [9.072, 4.841, 17.495], [9.697, 3.078, 6.838], [0.505, 3.007, 11.34], [3.818, 7.515, 11.724], [3.297, 7.31, 13.275], [2.15, 1.126, 6.307], [9.974, 0.565, 7.745], [9.91, 5.659, 6.715], [6.497, 2.114, 7.068], [5.154, 5.108, 14.525], [7.138, 0.727, 6.497], [8.361, 1.178, 11.351], [8.919, 4.444, 7.186], [8.658, 4.427, 8.805], [4.135, 9.626, 9.01], [8.99, 5.062, 10.239], [5.212, 8.778, 9.931], [1.49, 3.595, 16.353], [6.092, 4.233, 8.683], [4.33, 8.397, 16.507], [2.488, 2.455, 7.203], [8.942, 10.105, 8.563], [6.124, 3.7, 7.14], [1.508, 7.546, 6.425], [8.492, 1.073, 5.652], [10.377, 4.408, 10.733], [8.695, 0.229, 10.037], [9.255, 6.633, 10.29], [3.309, 4.565, 8.669], [6.03, 0.002, 5.552], [0.724, 1.404, 5.575], [4.887, 3.505, 14.638], [3.719, 2.787, 23.94], [5.47, 3.904, 24.222], [0.223, 5.314, 23.74], [5.463, 5.275, 25.69], [1.722, 6.45, 21.619], [5.766, 2.842, 20.336], [7.337, 0.145, 21.641], [7.222, 1.321, 25.331], [7.22, 0.064, 23.749], [5.71, 9.18, 22.036], [1.968, 10.525, 25.703], [3.553, 0.533, 21.616], [7.217, 8.038, 23.932], [5.206, 4.109, 21.82], [1.995, 9.346, 22.061], [4.025, 8.584, 13.932], [1.495, 0.64, 16.072], [2.436, 7.962, 20.564], [10.554, 2.78, 21.678], [3.617, 9.634, 18.002], [3.708, 5.315, 23.74], [9.975, 8.785, 18.246], [8.973, 3.903, 24.224], [8.966, 5.278, 25.691], [4.237, 6.989, 21.068], [1.89, 3.821, 22.084], [8.975, 10.525, 25.701], [5.47, 10.526, 25.704], [5.467, 9.156, 24.231], [3.428, 5.162, 21.63], [3.716, 0.063, 23.747], [5.965, 6.212, 18.81], [0.222, 2.788, 23.942], [3.713, 6.566, 25.325], [1.97, 3.905, 24.228], [10.574, 10.166, 21.223], [0.221, 0.065, 23.743], [0.216, 8.039, 23.935], [5.473, 2.468, 25.751], [1.962, 7.718, 25.755], [9.182, 1.24, 21.666], [7.623, 6.634, 20.929], [0.602, 2.318, 17.149], [3.721, 1.318, 25.331], [5.46, 0.373, 17.771], [9.235, 4.164, 22.147], [3.023, 1.217, 17.802], [1.972, 2.468, 25.758], [5.468, 7.715, 25.753], [7.021, 1.138, 19.573], [3.022, 7.623, 18.645], [7.215, 6.568, 25.32], [1.53, 1.229, 21.317], [7.212, 5.314, 23.736], [6.072, 7.798, 20.521], [8.968, 9.156, 24.227], [0.222, 1.317, 25.331], [0.158, 7.116, 17.101], [6.329, 5.307, 13.402], [8.023, 5.66, 19.126], [7.224, 2.789, 23.937], [8.963, 7.718, 25.752], [9.034, 9.157, 22.131], [9.894, 5.715, 19.965], [1.966, 9.156, 24.228], [3.715, 8.039, 23.941], [0.406, 8.357, 20.073], [5.638, 1.295, 21.748], [1.966, 5.276, 25.702], [8.971, 2.468, 25.758], [0.083, 10.436, 14.966], [0.216, 6.57, 25.325], [3.502, 9.803, 20.056], [6.627, 7.439, 11.891], [9.718, 2.083, 11.613], [7.546, 3.692, 19.6], [4.034, 5.752, 17.896], [8.809, 2.249, 18.31], [3.12, 2.579, 13.396], [7.446, 9.372, 20.089], [0.323, 5.567, 13.432], [5.659, 8.818, 18.736], [5.654, 3.73, 10.577], [3.106, 3.816, 16.867], [2.83, 6.321, 9.832], [1.904, 2.502, 15.176], [1.293, 3.616, 12.601], [6.643, 7.818, 16.794], [1.498, 2.195, 10.316], [5.031, 2.216, 16.668], [8.4, 7.472, 18.275], [8.172, 0.271, 14.871], [6.162, 9.67, 15.163], [2.173, 2.774, 19.093], [1.206, 4.704, 17.848], [3.79, 2.104, 20.383], [10.009, 10.61, 19.319], [3.975, 2.38, 11.197], [9.86, 6.422, 21.777], [7.5, 2.122, 16.724], [0.786, 9.476, 12.678], [5.161, 3.321, 18.39]]}, "run_times": ["melt and quench of 2 cells with the learned potential PET-MAD, 64 runs (174 atoms): 2,897 to 6,172 s each on 4 vCPUs (AMD EPYC, Intel Xeon).", "r²SCAN relaxation, 128 runs (174 atoms): 492 to 6,508 s each on 16 vCPUs (AMD EPYC, Intel Xeon).", "HSE06 single point, 3 runs (174 atoms): 1,021 to 1,399 s each on 16 vCPUs (Intel Xeon)."]}